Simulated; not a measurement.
{"formula": "ScNbSi2", "space_group": "P2/c", "property": "optical response and colour of a metal", "method": {"name": "r²SCAN", "program": "dft", "known_error": "In our tests on 21 metals, its reflectance near 633 nm missed the measured one by 4 percentage points in the median, but by 19 to 28 in copper, TiN and AuAl₂, and in an earlier test by 38 in VN."}, "notes": ["The spectrum is that of independent particles, without local fields or spin–orbit coupling. The free electrons' damping isn't calculated, but taken as 0.1 eV. The transitions between bands are smeared by 0.1 eV, and their lifetimes, which would smooth peaks and dips, are left out.", "A reflectance is a flat surface's at normal incidence, and the colour is that of its mirror reflection in daylight. They and ε are means over polarisations. The film is free-standing and has that mean ε, and the sunlight is AM1.5G. The sphere is far smaller than the wavelength, and a value for a range is a mean over photon energy.", "The lowest plasmon is taken as the first energy at which ε₁ rises through zero with an ε₂ under 2, or under 5 if that zero is sharp. The strongest peak of energy loss can lie far higher. Over 8 eV ε₁ often grazes zero, so the plasmon can be many eV wide, and another zero could have counted. Its energy hasn't been tested against measurement."], "values": {"unscreened_plasma_energy_of_free_electrons_eV": 2.59, "least_unscreened_plasma_energy_over_polarisations_eV": 2.35, "polarisation_of_plasmon_and_onset": "in the direction in which the crystal conducts best", "lowest_plasmon_eV": 18.29, "interband_onset_eV": null, "reflectance_percent": {"450 nm": 47, "550 nm": 50, "633 nm": 50, "650 nm": 50}, "permittivity_at_633_nm": {"ε1": 3.8, "ε2": 19}, "interband_ε2": {"0.5 eV": 75, "0.75 eV": 50, "1 eV": 35, "1.25 eV": 25, "1.5 eV": 21, "2 eV": 19, "3 eV": 13, "5 eV": 10}, "colour_CIELAB": {"L*": 76, "a*": -1, "b*": 2, "C*": 3}, "sunlight_absorbed_by_an_opaque_piece_percent": 46, "daylight_through_a_10_nm_film_percent": 24, "width_of_hyperbolic_range_eV": 0.0, "absorption_of_a_small_sphere_in_water_um2_per_um3": {"400 to 700 nm": 14, "700 to 1350 nm": 5.7}, "mean_interband_ε2_from_800_to_2500_nm": 38}, "structure": {"cell": {"a": 5.193, "b": 5.201, "c": 10.028, "beta": 105.22}, "sites": [["Sc", "4g", 0.1995, 0.1252, 0.146], ["Nb", "4g", 0.3003, 0.3709, 0.8583], ["Si", "4g", 0.1679, 0.3757, 0.583], ["Si", "4g", 0.3365, 0.1312, 0.4241]], "relaxed_in": "r²SCAN", "starting_structure": "a calculated one from the Alexandria database"}, "ground_state": {"method": "r²SCAN", "program": "dft", "energy_above_hull_meV_per_atom": 68, "magnetic_order": "none"}, "notes_on_the_results": {"notes": ["The free electrons' plasma energy is 2.59 eV (2.9 along b, 2.4 at 8° from c and 2.3 nearly perpendicular to the bc plane). The plasmon is given for light polarised in the direction in which the crystal conducts best. That polarisation's ε₁ first rises through zero at 0.89 eV, but with an ε₂ of 39 that is too damped to count as a plasmon. The lowest zero that is sharp, or has little loss, is the plasmon at 18.29 eV.", "For light polarised in the direction in which the crystal conducts best, the ε₂ of the transitions between bands is already over 1 at 0.3 eV, the lowest energy that is looked at, so no onset is given. A clear window, in which it stays under 1 just above the plasmon, is looked for only where the plasmon lies under 5 eV.", "At 633 nm, depending on the polarisation, the reflectance runs from 47 to 54%, a contrast of 7 points.", "The absorption of a small sphere of it in water has no strong, clear peak between 0.5 and 5 eV, but rises to 42 μm² per μm³ by 5 eV. The sphere's plasmon needs ε₁ near −3.5 and a small ε₂.", "From 2.58 eV to 3.68 eV, ε₁ is negative for one polarisation and positive for another, and that is the widest of several such stretches. But to count as hyperbolic it has to be larger in size than ε₂ in both, and no such range is 0.05 eV wide. Within that stretch it comes nearest at 2.88 eV, where ε is −1.7 + 16i along b and 3.7 + 10i at 26° from c."]}, "run_times": {"this_property": ["r²SCAN single point with independent-particle optics (16 atoms, 270 k-points, 135-point k-mesh for the optics, 184 bands, k·p interpolation between the k-points): 60 s on 16 vCPUs (AMD EPYC)."]}}